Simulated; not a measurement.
{"title": "Solution and diffusion of O in amorphous WN", "host": "amorphous WN", "guest": "O", "method": "Plane-wave PAW DFT in VASP 6.6.1, as means over periodic cells of 100 to 120 atoms that learned potentials quenched. The learned potential PET-MAD-S 1.6 mapped the guest's sites and hops. r²SCAN chose among them, and relaxed the lowest site and the highest saddle. PBEsol and RPBE are single points on those structures, scaled to their own volumes of the host, and may themselves prefer others. The searches, relaxations and vibrations used 400 eV, the k-point (¼, ¼, ¼), Gaussian smearing of 0.15 eV and, for most elements, cheaper PAW files. The final single points used 500 eV, a shifted 2×2×2 mesh and smearing of 0.1 eV, extrapolated to none, with the files N_GW_new, O_GW_new, W_sv. Atoms were moved without spin. r²SCAN's final run was repeated from starting moments for the glass alone, and for another structure if that or a rough test of its own gained over 0.01 eV. The lower counts, and the other methods have no spin. r²SCAN favours moments, so a few μB in a cell needn't mean that the real glass is magnetic. The potential's own forces on the glass alone were subtracted from it, and we added weak springs against the glass's rearrangements, which it puts too low. Sites and tops were ranked by DFT's single points, less the potential's estimate of their further relaxation, and it also chose the steps of DFT's relaxations. The highest saddle was converged on DFT's forces, has a negative curvature along its mode, and was relaxed to both sides. The energies of the other sites and tops are r²SCAN's single points at structures that the potential relaxed, and so are too high, and can lie over the converged saddle. The chain's neighbours and jumps are all the potential's, and its sample of places is spread evenly over the potential's ranking.", "lab_check": "This sort of case hasn't been checked against measurements. For H in metallic glasses, the same calculation mostly gave barriers that were too high, by 30 to 80%, and too low a D.", "known_errors": "Six cells with H, O or F were repeated in r²SCAN in four ways: on a 3×3×3 mesh, at 600 eV with more exact PAW files, relaxed on the final settings, and in a second program (our DFT code). The activation energy of diffusion moved by at most 0.08 eV or 6%, and the solution energy by at most 0.03 eV or 14% for H, and 0.11 eV or 3% for O and F. The search can err by more. A harder map, from another seed, changed neither energy in three cells with H. In six with O or F it left the solution energy alone, and changed the activation energy by −7 to +3%, or once by −13% through a fall of the glass's own. In three with Cl it moved the solution energy by −0.9 to +0.2 eV (up to 70%), and the activation energy by −8 to +39%. Relaxing four more sites in DFT gave a lower total energy in 2 of 12 cells with O or F, by 8 and 24% of the activation energy, perhaps through falls of the glass's own. No other guest had these tests. They came before a further search, with the guest in each host atom's place, which a cell names if it had it. Between the cells of one glass, the activation energy of diffusion has a standard deviation of about 15%. The solution energy's is 0.06 eV for H in alloys and 0.2 eV in nitrides and carbides (of a typical 0.4 eV), 0.2 to 0.3 eV for N, O and F (about 10%), 0.3 to 0.4 eV for B, C and Cl (35 to 50%), and 0.2, 0.45 and 0.7 eV for He, S and Ar (about 20%). Br's is 0.7 eV, as large as its typical value. A smaller difference between two hosts may be chance.", "the_host": {"cells": "3 periodic cells with no surface, chosen from four or five for a low energy and no strong Bragg peak, though so small a cell can be partly ordered or demixed. Learned potentials quenched them from the melt (NEP89, under 1 GPa, at about 200 and 500 K/ps; PET-MAD-S 1.6 at about 300 K/ps), with springs to keep hot anions from pairing. The learned PET-MAD-S 1.6 annealed each briefly and kept whichever of 360 or more local disturbances, swaps of unlike atoms among them, lowered it, and r²SCAN relaxed it to about zero stress, in our DFT code, which also gave its density and modulus. Such a glass can still settle further, and a deposited film can be more porous, less pure or crystalline.", "atoms_in_a_cell": {"N": 56, "W": 56}, "density_g_cm3": 14.01, "rough_bulk_modulus_GPa": 280.0}, "definitions": "The guest is one added, neutral atom in a cell of fixed size. No atom is taken out, so a slow reaction with the film could end lower. Its solution energy is that of the lowest site found, over the glass and one atom's share of triplet O₂ gas, in the same method. The activation energy of permeation is that of the highest saddle on the lowest chain of hops found that repeats without end, in whichever direction is easiest, from the same zero, and can be negative. That of diffusion is the difference of the two. Both are for a dilute guest that has found the lowest site, with no pores, surfaces or other guests, and none of the three includes vibrations. A chain restores the glass once in each period, so any easier way that leaves it changed, as by trading places with its atoms, is missed. Sites at which the potential shows that the glass has had a fall of its own aren't used. Where DFT still finds that the glass's moves at the site or the saddle lower it without the guest, that energy counts from the lower glass. The guest's own damage can hide such a fall, and none is taken out of the total energies of the chain and the other places. Vibrations are the guest's own, harmonic, with the host held, and at the saddle the two highest count. All three can be real there, since the unstable mode also moves the host. A zero-point term is to be added to its energy. D can be off by several orders of magnitude, and by most when cold. It's the chain's mean squared jump times the quantum harmonic rate from the lowest site over the highest saddle, with no tunnelling, no other sites filled and no other saddles. Its mean over the cells is geometric. A partial volume comes from the rise in pressure and the host's rough bulk modulus, and so does the estimated change at a relaxed volume, which isn't included in any value. Neighbours are at most 15% farther than the nearest atom, or 28% once each distance is divided by the sum of the two covalent radii. atoms_near gives the x, y and z from the guest, in Å, of the atoms within 3.4 Å. Charges are Bader's.", "means_over_the_cells": {"solution_energy_eV": {"r²SCAN": -2.85, "PBEsol": -2.77, "RPBE": -2.19}, "activation_energy_of_permeation_eV": {"r²SCAN": -0.03, "PBEsol": -0.21, "RPBE": 0.3}, "activation_energy_of_diffusion_eV": {"r²SCAN": 2.64, "PBEsol": 2.43, "RPBE": 2.35}, "zero-point_terms_eV": {"r²SCAN": {"solution_energy": 0.05, "activation_energy_of_permeation": 0.02, "activation_energy_of_diffusion": -0.02}}, "log10_of_D_in_m²_per_s": {"25 °C": {"r²SCAN": -51.3, "PBEsol": -47.8, "RPBE": -46.5, "spread": 4.8}, "100 °C": {"r²SCAN": -42.3, "PBEsol": -39.5, "RPBE": -38.5, "spread": 3.8}, "400 °C": {"r²SCAN": -26.5, "PBEsol": -24.9, "RPBE": -24.3, "spread": 2.1}}, "log10_of_the_ideal_gas's_pressure_in_bar_that_half_fills_the_lowest_site": {"25 °C": {"r²SCAN": -85.8, "PBEsol": -83.3, "RPBE": -63.7, "spread": 22.1}, "100 °C": {"r²SCAN": -66.6, "PBEsol": -64.6, "RPBE": -48.9, "spread": 17.7}, "400 °C": {"r²SCAN": -32.6, "PBEsol": -31.5, "RPBE": -22.8, "spread": 9.8}}}, "methods_agree_on_the_sign_of": {"solution_energy": true, "activation_energy_of_permeation": false}, "methods'_spread_as_a_%_of_the_activation_energy_of_diffusion": 11, "by_cell": {"cell 1": {"search": "On the potential, 220 starts, 100 shakes of the lower sites and 343 rough paths gave sites at 116 places over 1 Å apart, and 20 saddles. No saddles were found to join 3 of the paths that were refined, which count by their highest points. Of its 188 minima, 9 weren't used, as the glass there had made a move that, on the potential, also lowers it without the guest. In its further search for the lowest site, 1527 starts had the guest in a host atom's place, and that atom in a hole beside it.", "solution_energy_eV": {"r²SCAN": -3.2, "PBEsol": -3.05, "RPBE": -2.46}, "no_activation_energy": "DFT converged no saddle at the highest top of the lowest chain. r²SCAN's single point at the potential's structure for that top lies 3.67 eV over the lowest site, in total energy on the searches' settings.", "r²SCAN": {"lowest_site": {"neighbours_Å": "W 1.96, W 1.99, W 2.02", "charge_e": -1.14, "cell's_moment_μB": {"with_the_guest": 0.0, "glass_alone": 0.0}, "wavenumbers_per_cm": "330, 575, 720", "partial_volume_Å³": 3.2, "estimated_change_at_a_relaxed_volume_eV": -0.04, "host's_largest_move_Å": "N 2.61", "without_the_guest": "the glass relaxes to another state, at +0.42 eV on the searches' settings", "atoms_near": "W 0.66 0.76 -1.68; W 1.77 0.27 0.86; W -1.59 -0.79 0.96; N -0.69 0.39 2.50; N -2.22 1.28 0.69; N -0.87 -0.45 -2.47; N -1.12 -2.44 -0.28; N 1.90 -1.21 -1.50; N 1.44 -1.76 1.57; N 1.15 2.17 1.35; N -0.87 2.17 -1.56; W -0.98 2.40 2.13"}, "total_energies_over_the_lowest_site's_on_the_searches'_settings_eV": {"an_even_sample_of_the_places": [["2 W", 2.03], ["3 W", 2.69], ["4 W", 3.0], ["4 W", 2.59], ["4 W", 2.37], ["1 N, 2 W", 3.53], ["1 N, 3 W", 4.48], ["1 N, 4 W", 4.25], ["1 N, 4 W", 5.06], ["1 N, 2 W", 6.71]]}}}, "cell 2": {"search": "On the potential, 220 starts, 100 shakes of the lower sites and 727 rough paths gave sites at 138 places over 1 Å apart, and 59 saddles. No saddles were found to join 31 of the paths that were refined, which count by their highest points. Of its 247 minima, 4 weren't used, as the glass there had made a move that, on the potential, also lowers it without the guest. In its further search for the lowest site, 1506 starts had the guest in a host atom's place, and that atom in a hole beside it.", "solution_energy_eV": {"r²SCAN": -2.68, "PBEsol": -2.63}, "no_activation_energy": "DFT converged no saddle at the highest top of the lowest chain. r²SCAN's single point at the potential's structure for that top lies 3.51 eV over the lowest site, in total energy on the searches' settings.", "r²SCAN": {"lowest_site": {"neighbours_Å": "W 1.98, W 2.07, W 2.14", "charge_e": -1.11, "cell's_moment_μB": {"with_the_guest": 0.0, "glass_alone": 0.0}, "wavenumbers_per_cm": "446, 561, 678", "partial_volume_Å³": 3.3, "estimated_change_at_a_relaxed_volume_eV": -0.04, "host's_largest_move_Å": "W 1.07", "without_the_guest": "the glass relaxes to another state, at -0.57 eV on the searches' settings"}, "total_energies_over_the_lowest_site's_on_the_searches'_settings_eV": {"an_even_sample_of_the_places": [["4 W", 1.48], ["5 W", 2.02], ["1 W", 2.42], ["1 N, 3 W", 2.2], ["1 N, 5 W", 2.95], ["3 W", 3.34], ["1 N, 2 W", 3.56], ["1 N, 3 W", 3.87], ["1 N, 2 W", 5.07], ["1 N, 3 W", 5.28]]}}}, "cell 3": {"search": "On the potential, 220 starts, 100 shakes of the lower sites and 713 rough paths gave sites at 131 places over 1 Å apart, and 85 saddles. No saddles were found to join 45 of the paths that were refined, which count by their highest points. In its further search for the lowest site, 1472 starts had the guest in a host atom's place, and that atom in a hole beside it.", "solution_energy_eV": {"r²SCAN": -2.67, "PBEsol": -2.64, "RPBE": -2.05}, "activation_energy_of_permeation_eV": {"r²SCAN": -0.03, "PBEsol": -0.21, "RPBE": 0.3}, "activation_energy_of_diffusion_eV": {"r²SCAN": 2.64, "PBEsol": 2.43, "RPBE": 2.35}, "r²SCAN": {"lowest_site": {"neighbours_Å": "W 2.05, W 2.05, W 2.15, W 2.21", "charge_e": -1.18, "cell's_moment_μB": {"with_the_guest": 0.0, "glass_alone": 0.0}, "wavenumbers_per_cm": "323, 498, 606", "partial_volume_Å³": 3.3, "estimated_change_at_a_relaxed_volume_eV": -0.04, "host's_largest_move_Å": "W 0.17", "without_the_guest": "the glass relaxes back"}, "highest_saddle": {"neighbours_Å": "W 2.02, W 2.10, W 2.16, W 2.28", "charge_e": -1.14, "cell's_moment_μB": {"with_the_guest": 0.0, "glass_alone": 0.0}, "wavenumbers_per_cm": "394, 510, 570", "partial_volume_Å³": 6.3, "estimated_change_at_a_relaxed_volume_eV": -0.09, "host's_largest_move_Å": "N 0.75", "without_the_guest": "the glass relaxes to another state, at +0.66 eV on the searches' settings", "atoms_near": "W -1.08 0.90 -1.45; W 0.46 -1.73 -1.11; W -1.64 -1.33 0.47; W 0.57 -1.08 1.92; N 1.91 -1.36 0.33; N -1.51 -1.07 -1.57; N -1.36 -0.07 2.02; N 1.88 0.93 -1.48; N -0.98 2.50 -0.08; W -2.53 1.26 0.90; N 1.29 1.91 2.06; W 3.29 0.39 -0.23"}, "total_energies_over_the_lowest_site's_on_the_searches'_settings_eV": {"an_even_sample_of_the_places": [["4 W", 2.01], ["4 W", 1.53], ["4 W", 2.85], ["2 N, 4 W", 1.62], ["1 N, 3 W", 1.92], ["1 N, 4 W", 2.75], ["1 N, 3 W", 2.43], ["4 W", 3.38], ["1 N, 2 W", 4.45], ["1 N, 3 W", 4.89]], "one_period_of_the_chain": [{"from": "3 W", "site_eV": 2.29, "jump_Å": 2.5, "through": "4 W", "converged_saddle_eV": 2.73}, {"from": "1 N, 4 W", "site_eV": 2.57, "jump_Å": 0.2, "through": "4 W", "top_eV": 2.07}, {"from": "4 W", "site_eV": 1.98, "jump_Å": 2.7, "through": "3 W", "rough_path's_top_eV": 3.03}, {"from": "1 N, 4 W", "site_eV": 1.5, "jump_Å": 0.6, "through": "4 W", "rough_path's_top_eV": 2.18}, {"from": "4 W", "site_eV": 1.95, "jump_Å": 0.6, "through": "4 W", "rough_path's_top_eV": 2.05}, {"from": "1 N, 4 W", "site_eV": 1.81, "jump_Å": 1.7, "through": "1 N, 3 W", "rough_path's_top_eV": 2.92}, {"from": "4 W", "site_eV": 1.54, "jump_Å": 1.2, "through": "3 W", "rough_path's_top_eV": 1.84}, {"from": "3 W", "site_eV": 1.69, "jump_Å": 0.9, "through": "4 W", "top_eV": 1.94}, {"from": "3 W", "site_eV": 1.98, "jump_Å": 0.1, "through": "3 W", "top_eV": 2.12}, {"from": "4 W", "site_eV": 1.42, "jump_Å": 1.6, "through": "2 W", "top_eV": 2.67}, {"from": "3 W", "site_eV": 1.96, "jump_Å": 2.0, "through": "2 W", "top_eV": 3.0}, {"from": "3 W", "site_eV": 0.7, "jump_Å": 0.4, "through": "3 W", "top_eV": 1.63}, {"from": "3 W", "site_eV": 1.5, "jump_Å": 0.0, "through": "3 W", "top_eV": 1.98}, {"from": "3 W", "site_eV": 1.96, "jump_Å": 0.4, "through": "3 W", "rough_path's_top_eV": 2.51}, {"from": "3 W", "site_eV": 1.71, "jump_Å": 1.7, "through": "2 W", "top_eV": 1.83}, {"from": "3 W", "site_eV": 1.36, "jump_Å": 1.0, "through": "4 W", "top_eV": 1.56}, {"from": "3 W", "site_eV": 1.11, "jump_Å": 2.7, "through": "3 W", "rough_path's_top_eV": 2.82}, {"from": "2 N, 4 W", "site_eV": 1.48, "jump_Å": 1.1, "through": "5 W", "rough_path's_top_eV": 1.92}, {"from": "1 N, 4 W", "site_eV": 1.79, "jump_Å": 0.3, "through": "1 N, 4 W", "top_eV": 1.85}, {"from": "2 N, 4 W", "site_eV": 1.62, "jump_Å": 1.1, "through": "2 N, 5 W", "top_eV": 1.7}, {"from": "1 N, 3 W", "site_eV": 1.32, "jump_Å": 0.8, "through": "3 W", "top_eV": 1.56}, {"from": "3 W", "site_eV": 1.49, "jump_Å": 1.3, "through": "2 W", "rough_path's_top_eV": 3.06}, {"from": "3 W", "site_eV": 1.85, "jump_Å": 0.1, "saddle": "none on the potential"}]}}}}, "doubts": ["Some of these results are doubtful; see the notes after them."], "notes_on_the_results": {"doubts": ["In cell 1, at the lowest site one of the host's N atoms has moved 2.6 Å, to another place. The search can miss lower sites of that sort, and the way to this one wasn't calculated.", "In cell 2, some or all of the glass's moves at the lowest site lead, without the guest, to a state 0.64 eV lower in r²SCAN. That energy counts from the lower glass, and the values that rest on it are unsure by as much.", "In cell 3, DFT didn't join one of the chain's converged saddles to both sites of its hop, so that hop may have a higher one.", "In cell 3, the motion across the highest saddle is chiefly that of the host's atoms, so the guest's own vibrations give a poor prefactor.", "The mean activation energies are over only 1 of the 3 cells."]}, "run_times": ["r²SCAN relaxation of the glass alone, in VASP, 3 runs (112 atoms): 416 to 536 s each on 16 vCPUs (AMD EPYC, Intel Xeon).", "a map of the guest's sites and hops on the learned potential PET-MAD-S 1.6, 3 runs (113 atoms): 3,064 to 14,492 s each on 32 vCPUs (AMD EPYC, Intel Xeon).", "r²SCAN single points, relaxations and vibrations at the guest's sites, in VASP, 8 runs (113 atoms): 626 to 2,710 s each on 32 vCPUs (AMD EPYC, Intel Xeon).", "final r²SCAN single point without spin, in VASP, 11 runs (112 to 113 atoms): 744 to 1,559 s each on 32 vCPUs (AMD EPYC, Intel Xeon).", "final r²SCAN single point with spin, in VASP, 3 runs (112 atoms): 1,333 to 1,586 s each on 32 vCPUs (AMD EPYC, Intel Xeon).", "r²SCAN single points with and without spin, in VASP, 8 runs (112 to 113 atoms): 397 to 756 s each on 16 vCPUs (AMD EPYC, Intel Xeon).", "final PBEsol single point without spin, in VASP, 11 runs (112 to 113 atoms): 315 to 572 s each on 32 vCPUs (AMD EPYC, Intel Xeon).", "final RPBE single point without spin, in VASP, 11 runs (112 to 113 atoms): 358 to 584 s each on 32 vCPUs (AMD EPYC, Intel Xeon).", "r²SCAN relaxation of the glass with its guest taken out, in VASP, 18 runs (112 atoms): 513 to 1,779 s each on 16 vCPUs (AMD EPYC, Intel Xeon).", "r²SCAN single points, saddles and vibrations along the guest's chains of hops, in VASP, 3 runs (113 atoms): 10,939 to 28,870 s each on 32 vCPUs (AMD EPYC, Intel Xeon).", "the guest in the host's atoms' places, on the learned potential PET-MAD-S 1.6, 3 runs (113 atoms): 4,025 to 4,594 s each on 32 vCPUs (AMD EPYC, Intel Xeon).", "r²SCAN single points of the guest's gas or crystal, in VASP (2 atoms): 526 s on 16 vCPUs (AMD EPYC).", "PBEsol single points of the guest's gas or crystal, in VASP (2 atoms): 488 s on 16 vCPUs (AMD EPYC).", "RPBE single points of the guest's gas or crystal, in VASP (2 atoms): 416 s on 16 vCPUs (AMD EPYC)."]}